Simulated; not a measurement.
{"formula": "Sc4Ru2RhIn", "space_group": "R-3m", "property": "plasma frequency and Fermi velocity", "method": {"name": "r²SCAN", "program": "The DFT code and BoltzTraP2 26.3.1", "known_error": "In our tests on 28 metals, its plasma frequencies missed the measured ones by 13% in the median and were mostly too high, most of all in the magnets Fe and FeSn, at 1.7 and 2.6 times the measured."}, "notes": ["BoltzTraP2 interpolated the bands from 396 irreducible k-points. The sums over the Fermi surface are at 300 K, without spin–orbit coupling. The plasma frequency is Drude's, unscreened. All electrons are taken to have one mean free path λ, which isn't calculated. Correlations that make electrons heavier are left out."], "structure": {"cell": {"a": 4.623, "c": 22.9}, "sites": [["Sc", "6c", 0, 0, 0.1175], ["Sc", "6c", 0, 0, 0.3703], ["Ru", "6c", 0, 0, 0.2492], ["Rh", "3a", 0, 0, 0], ["In", "3b", 0, 0, 0.5]], "relaxed_in": "r²SCAN", "starting_structure": "a calculated one from the Alexandria database"}, "values": {"plasma_frequency_eV": 4.05, "rms_fermi_velocity_1e5_m_per_s": 4.23, "resistivity_times_mean_free_path_1e-16_ohm_m2": 13.6, "lowest_plasma_frequency_eV": 4.02, "highest_plasma_frequency_eV": 4.06, "resistivity_times_mean_free_path_along_best_axis_1e-16_ohm_m2": 13.3, "resistivity_times_mean_free_path_along_worst_axis_1e-16_ohm_m2": 13.8}, "ground_state": {"method": "r²SCAN", "program": "dft", "energy_above_hull_meV_per_atom": 64, "magnetic_order": "none"}, "notes_on_the_results": {"notes": ["The plasma frequency is 4.06 eV in the ab plane and 4.02 along c, with a root mean square of 4.05. On their own k-mesh, these sums have 0.62 states per eV and atom at the Fermi level.", "The resistivity times λ is 13.8 × 10⁻¹⁶ Ω m² in the ab plane and 13.3 along c, with a harmonic mean of 13.6."]}, "run_times": {"this_property": ["r²SCAN single point with band energies, 2 runs (8 atoms, 392 k-points): 16 s (bands at 58 k-points) and 24 s (bands at 144 k-points) on 4 vCPUs (AMD EPYC).", "r²SCAN single point with band energies, 3 runs (8 atoms, 392 k-points): from 6 s (bands at 396 k-points) to 17 s (bands at 320 k-points) on 16 vCPUs (AMD EPYC), summing to 36 s.", "BoltzTraP2, band interpolation and Boltzmann transport, 3 runs (8 atoms, 3 bands): from 3 s (58 irreducible k-points) to 5 s (396 irreducible k-points) on 4 vCPUs (Intel Xeon), summing to 12 s.", "Together these used 13 vCPU-minutes."]}}